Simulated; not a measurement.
{"formula": "TiGe2O6", "space_group": "C2/c", "property": "large polarons", "method": {"name": "r²SCAN, by Fröhlich's model and Feynman's solution of it, from the band masses, the Born charges and the vibrations at Γ", "program": "dft", "known_error": "In our tests on six simple semiconductors and halides, the electrons' coupling lay within 20% of the value that follows from measurements in five (listed by Devreese, arXiv:cond-mat/0004497) and was half of it in CuCl (whose measured phonon we took from memory), and holes, edges of d or f bands and compounds of Pb, Bi or Po weren't tested."}, "notes": ["Masses are in electron masses, at the polar phonons' energy from each band edge, and α is the Fröhlich coupling. The model leaves out short-range forces, which can trap a carrier whatever its α.", "Here k is in the reciprocal vectors of the cell that is given.", "The remaining notes are on the crystal's structure and ground state.", "In a wide-gap oxide of Ti, V, Nb, Ta, Mo or W, the gap in r²SCAN is typically 0 to 15% below the measured edge of absorption, by our tests."], "caution": "The crystal's structure or ground state is in some doubt; see the notes after the results.", "structure": {"cell": {"a": 9.969, "b": 8.89, "c": 5.554, "beta": 109.84}, "sites": [["Ti", "4e", 0, 0.1019, 0.25], ["Ge", "8f", 0.2049, 0.4139, 0.2572], ["O", "8f", 0.1075, 0.0681, 0.6251], ["O", "8f", 0.1346, 0.5232, 0.4444], ["O", "8f", 0.1418, 0.23, 0.2448]], "relaxed_in": "r²SCAN", "starting_structure": "a calculated one from the Materials Project"}, "values": {"electron_frohlich_coupling": 3.64, "electron_polaron_binding_meV": 295, "electron_polaron_mass_m_e": null, "hole_frohlich_coupling": 4.48, "hole_polaron_binding_meV": 365, "hole_polaron_mass_m_e": 13, "mean_longitudinal_polar_phonon_meV": 77}, "ground_state": {"method": "r²SCAN", "program": "dft", "energy_above_hull_meV_per_atom": 51, "magnetic_order": "none"}, "notes_on_the_results": {"notes": ["ε∞ is 3.71 and ε₀ is 10.6, and 1/ε∞ − 1/ε₀, as a mean over directions, is 0.174. The longitudinal polar modes that screen most lie between 32 and 121 meV. One mean stands for them only roughly.", "Electrons, at a point near k = (0, 0.62, 0): the conductivity mass is 3.3, and α uses ⟨√m⟩² = 2.3. Summed over the polar modes, α is 3.64, and with a mean phonon of 77 meV the length √(ħ/2mω) is 4.6 Å. The polaron is bound by 295 meV, and its mass is 7.5. So heavy a carrier, with so short a length, may really be a small polaron, which this model doesn't describe. By another interpolation of the bands, summed over the whole zone with any other valleys, the conductivity mass is about 3.7 instead, so the polaron's mass counts as no value.", "Holes, at the zone-boundary point k = (1, 0, 0): the conductivity mass is 3.4, and α uses ⟨√m⟩² = 3.4. Summed over the polar modes, α is 4.48, and with a mean phonon of 76 meV the length √(ħ/2mω) is 3.8 Å. The polaron is bound by 365 meV, and its mass is 13. With the band's anisotropy, the coupling adds to the polaron's mass, to first order, as α = 5.34 would in a round band. By direction and band, the masses run from about 1.9 to 15 or more, so one mass stands for them only roughly. So heavy a carrier, with so short a length, may really be a small polaron, which this model doesn't describe. Many carriers would lie further from the edge than the band was followed, so the conductivity mass and the polaron's mass are rough. The band is no ellipsoid, and by a rough estimate its warping could change the polaron's mass by a tenth to a fifth.", "Each band within 0.12 eV of an edge is calculated out to 0.4 Å⁻¹ from it, and interpolated smoothly between the calculated directions. The conductivity mass is from the carriers' mean squared speed in those bands, by Boltzmann's weights. Their kT is set to two fifths of the phonons' energy, so that a parabolic band's current would be carried at that energy.", "For the coupling and the range of masses, a band is taken as a parabola in each direction, which understates α and the polaron's mass where it flattens further out. Where it doesn't reach the phonons' energy, the parabola is fitted where it comes nearest to that, and is rough. In the coupling, a split-off band counts by its Boltzmann factor at 300 K, or is left out if it's over 0.04 eV away and flat in some direction. A polaron's mass is the conductivity mass times the factor that Feynman's whole solution gives for the ellipsoid that best fits its band.", "The remaining notes are on the crystal's structure and ground state.", "The crystal's relaxation moved far from the starting structure."]}, "run_times": {"this_property": ["r²SCAN DFPT Γ-point phonons, permittivity and Born charges with their ground state (18 atoms, 36 k-points, further k-points of its own for the field's response): 60 s on 16 vCPUs (Intel Xeon).", "r²SCAN single point with band energies, 2 runs (18 atoms, 36 k-points): 7 s (bands at 105 k-points) and 9 s (bands at 197 k-points) on 16 vCPUs (AMD EPYC).", "r²SCAN single point with band energies, 2 runs (18 atoms, 36 k-points): 8 s (bands at 7 k-points) and 10 s (bands at 1 k-point) on 4 vCPUs (AMD EPYC).", "Together these used 21 vCPU-minutes."]}}